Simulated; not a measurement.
{"formula": "LaReCdH6", "space_group": "F-43m", "property": "refractive index and optical absorption", "method": {"name": "r²SCAN by independent particles, moved to HSE06's gap, without excitons, local fields, phonons or spin–orbit coupling", "program": "dft", "known_error": "In our tests on 54 crystals with direct gaps over 1.2 eV, it missed the refractive index measured below the gap by 3% on average, while Abbe numbers were about a quarter too high, and absorption near the edge was often only half the measured."}, "notes": ["If p, d or f levels of Re form a band edge, spin–orbit coupling mixes them, which can brighten a weak or forbidden transition, though not one that parity forbids. r²SCAN misplaces the f levels of La, so the transitions from or to them are unreliable.", "The onsets share the error of HSE06's gap. In our tests on 150 semiconductors to which it gave 1 to 4 eV, HSE06 missed the measured gap by 0.3 eV on average, and was up to about 1 eV too narrow in ionic ones.", "Coordinates of k are in the reciprocal axes of the conventional cell.", "The remaining notes are on the crystal's structure and ground state.", "The gap in r²SCAN is typically 20 to 30% too narrow, by our tests.", "With spin–orbit coupling a gap in r²SCAN is usually too narrow, so it needn't be nearer the real one than the gap without."], "caution": "Some of these results are doubtful; see the notes after them.", "structure": {"cell": {"a": 7.26}, "sites": [["La", "4a", 0, 0, 0], ["Re", "4c", 0.25, 0.25, 0.25], ["Cd", "4b", 0.5, 0.5, 0.5], ["H", "24g", 0.0082, 0.25, 0.25]], "relaxed_in": "r²SCAN", "starting_structure": "a calculated one, made by putting other elements into a structure from the Materials Project or the Crystallography Open Database and relaxing it with the learned potential PET-OMat"}, "values": {"refractive_index_at_long_wavelengths": 2.74, "electronic_permittivity": 7.51, "refractive_index_at_589_nm": 3.01, "abbe_number": 6.7, "onset_of_direct_absorption_at_1_per_μm_eV": 3.01, "onset_above_band_gap_eV": 0.36, "onset_of_direct_absorption_at_10_per_μm_eV": 3.01, "direct_absorption_at_589_nm_per_μm": 0, "efficiency_of_an_ideal_solar_cell_0.5_μm_thick_by_direct_absorption_percent": 3.8}, "ground_state": {"method": "r²SCAN", "program": "dft", "energy_above_hull_meV_per_atom": 0, "magnetic_order": "none"}, "notes_on_the_results": {"notes": ["Every transition is moved up by 0.67 eV, which makes the least direct gap 3.01 eV, as in HSE06. The band gap in HSE06 is 2.65 eV, and without phonons nothing is absorbed between the two.", "The transition across r²SCAN's least direct gap, at a point near k = (0.67, 0.42, 0.42), is weak: its Kane energy 2|p|²/m is 0.58 eV, as a mean over polarisations. No transition at that point up to 3.0 eV higher has a mean Kane energy of 1 eV. But absorption is strong just above that gap, so the transition across the least direct gap doesn't describe the edge.", "Up to 10 eV, the mean ε₂, smoothed by 0.1 eV, has 6 peaks, of which the lowest in energy and the most prominent are 9.8 at 3.3 eV, 14 at 4.4 eV, 7.4 at 6.6 eV and 10 at 7.6 eV.", "Sunlight (AM1.5G) offers 4.5 mA/cm² above the band gap of 2.65 eV, of which a film 500 nm thick on a mirror, with no reflection at its front, absorbs 1.8 by direct transitions. With only the radiative loss of a perfect absorber with that gap, a film's efficiency would be 3.8%. With so indirect a gap a real film also absorbs with a phonon's help, as silicon does, and could be far more efficient.", "Spin–orbit coupling, which is left out, narrows the least direct gap by 0.23 eV, and may move the onsets by as much."]}, "run_times": {"this_property": ["HSE06 single point with band energies (9 atoms, 5×5×5 k-mesh, bands at 4 k-points): 12 s on 16 vCPUs (Intel Xeon).", "r²SCAN single point with independent-particle optics (9 atoms, 6×6×6 k-mesh, 67 bands, k·p interpolation between the k-points): 31 s on 4 vCPUs (Intel Xeon).", "r²SCAN single point with independent-particle optics (9 atoms, 6×6×6 k-mesh, 1 k-point for the optics, 30 empty bands): 7 s on 4 vCPUs (Intel Xeon).", "Together these used 5.7 vCPU-minutes."]}}